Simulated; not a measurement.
{"material": "amorphous Nb₀.₉Zr₀.₁O₂.₄₅ on GaSb", "family": "amorphous insulators on silicon, germanium and other cubic channels", "design": {"channel": "GaSb", "host": "Nb", "guest": "Zr", "share": 0.1, "nitrogen": 0}, "what": "one cell of amorphous Nb₀.₉Zr₀.₁O₂.₄₅", "formula": "Nb26Zr3O71", "method": "Quenched from the melt with the learned potential PET-MAD, which also gave the vibrations, and relaxed with its cell in r²SCAN (our DFT code). The gap with vibrations is from one snapshot, so its difference from the gap at rest is noisy. A gap is at Γ. It passes over one filled level for every 20 anions, and up to as many empty ones that are spread over fewer than ten atoms. Our DFT code is version 0.2.0, and VASP is version 6.6.1, in our patched build r10. PET-MAD gives forces in two ways, as the gradient of its energy and by a quicker direct prediction, which needn't agree with it. This cell was quenched with the gradient, and the glasses in the method's own check against measurements with the direct forces. The optical permittivity is from r²SCAN in VASP.", "check_against_measurements": {"summary": "This method failed its check, against internal photoemission from one group on 12 channels and photoemission from seven groups on silicon. Between channels, a change in the insulator's conduction edge over the channel's valence edge was 0.68 eV off (root mean square), where 0.5 was allowed and predicting no change gives 0.70. A change of insulator was 0.69 eV off for electrons, against 0.64, and 0.87 for holes, against 0.92. Without silica, both were about twice as far off as predicting no change. Against internal photoemission, the conduction edges of insulators other than silica lay 0.5 eV too low on silicon, on average, and 0.5 eV too high on germanium. Barriers for holes were 0.7 eV too high on average, and Al₂O₃'s and HfO₂'s on silicon 0.9 to 2.3 eV too high. Nine of the alloy channels weren't compared, SiGe among them. The channel's gap, which the barrier for electrons subtracts, is unchecked, as are the density, the permittivity and the bonds.", "properties": {}}, "caveats": ["By our own rule, a cell is partly crystallised if its cations' strongest Bragg peak is over half a perfect crystal's. Glassy ones have 0.15 to 0.4 of it, and some lie between.", "The hybrid's gaps of these glasses can miss those of real films by about 2 eV either way. Silica's is 9.9 eV against a measured 8.9 (Afanas'ev and Stesmans, 2000)."], "quench_ps": 14.4, "partly_crystallised": false, "density_g_cm3": 4.035, "optical_permittivity_zz": 4.167, "gap_ev": {"r2scan": 3.513, "hse06": 4.537, "dielectric_dependent_pbe0": 5.209, "dielectric_dependent_pbe0_with_vibrations": 4.882}, "cations": {"Nb": {"anions_around": 5.385, "median_bond_angstrom": 1.951}, "Zr": {"anions_around": 6.0, "median_bond_angstrom": 2.11}}, "largest_force_left_ev_angstrom": 0.046, "structure_from_learned_potential": {"lattice_angstrom": [[11.772, 0.0, 0.0], [0.0, 11.772, 0.0], [0.0, 0.0, 11.772]], "sites_fractional": [["O", 0.8466, 0.3445, 0.3275], ["Nb", 0.3989, 0.279, 0.4017], ["Nb", 0.287, 0.0524, 0.8769], ["O", 0.4771, 0.8496, 0.0773], ["Nb", 0.0022, 0.941, 0.4589], ["O", 0.0138, 0.3062, 0.4793], ["O", 0.2191, 0.3385, 0.6282], ["Nb", 0.6875, 0.4427, 0.7386], ["O", 0.1521, 0.6823, 0.1971], ["O", 0.5556, 0.8582, 0.6565], ["Nb", 0.1747, 0.7794, 0.8529], ["O", 0.626, 0.2883, 0.1453], ["O", 0.8613, 0.9613, 0.5596], ["O", 0.1984, 0.2969, 0.9807], ["O", 0.4228, 0.3216, 0.0238], ["Nb", 0.5868, 0.1465, 0.2224], ["O", 0.7489, 0.4713, 0.6], ["O", 0.7241, 0.0832, 0.2428], ["Nb", 0.5517, 0.877, 0.8085], ["O", 0.0497, 0.4826, 0.2543], ["O", 0.8292, 0.398, 0.8327], ["Nb", 0.9423, 0.2719, 0.7893], ["O", 0.4272, 0.4301, 0.3973], ["O", 0.7937, 0.0217, 0.0295], ["O", 0.047, 0.7292, 0.783], ["O", 0.4583, 0.5439, 0.9873], ["O", 0.0942, 0.8802, 0.3432], ["O", 0.0716, 0.2025, 0.7052], ["O", 0.6703, 0.8597, 0.9314], ["Nb", 0.8645, 0.0015, 0.1834], ["O", 0.5484, 0.2052, 0.3816], ["O", 0.9105, 0.6352, 0.9303], ["O", 0.3406, 0.6262, 0.3294], ["O", 0.6351, 0.2926, 0.6976], ["O", 0.931, 0.6209, 0.6452], ["O", 0.6509, 0.424, 0.935], ["Zr", 0.126, 0.8502, 0.1762], ["O", 0.893, 0.8643, 0.8507], ["Nb", 0.4152, 0.981, 0.1362], ["O", 0.2911, 0.1847, 0.7968], ["O", 0.8794, 0.3007, 0.644], ["O", 0.9006, 0.988, 0.3405], ["O", 0.0414, 0.8092, 0.5516], ["Zr", 0.7153, 0.7303, 0.3367], ["Nb", 0.8035, 0.9882, 0.8767], ["O", 0.3339, 0.083, 0.0232], ["O", 0.5028, 0.7287, 0.8476], ["Nb", 0.8018, 0.5274, 0.962], ["Nb", 0.073, 0.1843, 0.0407], ["O", 0.8623, 0.4462, 0.0896], ["Nb", 0.8772, 0.7069, 0.7747], ["O", 0.637, 0.0637, 0.5661], ["O", 0.2884, 0.6721, 0.8246], ["Nb", 0.4944, 0.5778, 0.3175], ["O", 0.1662, 0.2172, 0.176], ["O", 0.7398, 0.8394, 0.1959], ["Nb", 0.4275, 0.5806, 0.8439], ["O", 0.3177, 0.4498, 0.8166], ["O", 0.5327, 0.4835, 0.1955], ["O", 0.4323, 0.9778, 0.8427], ["O", 0.2175, 0.9239, 0.7982], ["O", 0.967, 0.8893, 0.1363], ["Nb", 0.8911, 0.4707, 0.2485], ["Nb", 0.854, 0.374, 0.4988], ["O", 0.123, 0.6063, 0.4334], ["O", 0.8741, 0.1231, 0.8177], ["Nb", 0.984, 0.666, 0.5016], ["O", 0.9691, 0.2648, 0.9594], ["Nb", 0.2864, 0.3076, 0.1249], ["Nb", 0.2137, 0.3378, 0.7872], ["O", 0.2645, 0.9421, 0.179], ["Nb", 0.1885, 0.569, 0.2904], ["Nb", 0.5525, 0.4007, 0.058], ["Nb", 0.6018, 0.2131, 0.5576], ["O", 0.7514, 0.5961, 0.8019], ["O", 0.88, 0.7419, 0.4132], ["O", 0.7976, 0.5948, 0.2618], ["O", 0.4448, 0.2453, 0.5581], ["Nb", 0.7135, 0.9138, 0.5896], ["O", 0.263, 0.4445, 0.1982], ["O", 0.7748, 0.7879, 0.6812], ["Zr", 0.635, 0.7761, 0.0798], ["O", 0.6846, 0.9881, 0.7668], ["O", 0.1573, 0.8025, 0.0031], ["O", 0.4787, 0.0183, 0.2744], ["O", 0.9107, 0.5149, 0.4424], ["Nb", 0.1249, 0.2253, 0.5458], ["O", 0.5392, 0.0853, 0.084], ["O", 0.605, 0.6103, 0.4211], ["O", 0.7186, 0.2892, 0.4818], ["O", 0.3923, 0.242, 0.2359], ["O", 0.5389, 0.5124, 0.7464], ["O", 0.0847, 0.0678, 0.5085], ["O", 0.1253, 0.0701, 0.9485], ["O", 0.0671, 0.3909, 0.8072], ["O", 0.6978, 0.6213, 0.0364], ["O", 0.2464, 0.2337, 0.4341], ["O", 0.6755, 0.8502, 0.4535], ["O", 0.5658, 0.7026, 0.233], ["O", 0.9641, 0.1203, 0.1485]]}, "structure_after_r2scan": {"lattice_angstrom": [[11.774, -0.112, 0.257], [-0.112, 11.601, -0.219], [0.257, -0.219, 11.535]], "sites_fractional": [["O", 0.8472, 0.3329, 0.3164], ["Nb", 0.392, 0.2803, 0.415], ["Nb", 0.2925, 0.0677, 0.8737], ["O", 0.4554, 0.8532, 0.0893], ["Nb", 0.9899, 0.9519, 0.4619], ["O", 0.0326, 0.3169, 0.445], ["O", 0.2015, 0.3592, 0.6411], ["Nb", 0.6871, 0.4376, 0.7397], ["O", 0.1673, 0.7034, 0.1718], ["O", 0.5537, 0.8355, 0.6764], ["Nb", 0.1895, 0.794, 0.8386], ["O", 0.6367, 0.2899, 0.1337], ["O", 0.8437, 0.9756, 0.5579], ["O", 0.203, 0.2806, 0.9775], ["O", 0.4286, 0.3185, 0.0184], ["Nb", 0.5939, 0.1502, 0.2191], ["O", 0.7686, 0.4474, 0.6004], ["O", 0.7215, 0.076, 0.2362], ["Nb", 0.5545, 0.8817, 0.8271], ["O", 0.04, 0.5047, 0.2283], ["O", 0.8334, 0.3884, 0.8247], ["Nb", 0.9506, 0.2705, 0.8062], ["O", 0.4044, 0.4369, 0.4126], ["O", 0.8299, 0.0271, 0.0365], ["O", 0.063, 0.7357, 0.7701], ["O", 0.4642, 0.5493, 0.0014], ["O", 0.0832, 0.8868, 0.3436], ["O", 0.0879, 0.2003, 0.7345], ["O", 0.6719, 0.8851, 0.9535], ["Nb", 0.8495, 0.9538, 0.1854], ["O", 0.5594, 0.2267, 0.3802], ["O", 0.9213, 0.6392, 0.9183], ["O", 0.3301, 0.635, 0.3236], ["O", 0.6311, 0.29, 0.6949], ["O", 0.942, 0.6113, 0.6343], ["O", 0.6539, 0.4273, 0.9247], ["Zr", 0.1098, 0.8743, 0.1669], ["O", 0.8969, 0.868, 0.843], ["Nb", 0.404, 0.9948, 0.1445], ["O", 0.3101, 0.1955, 0.7873], ["O", 0.9442, 0.301, 0.6338], ["O", 0.8908, 0.9911, 0.3364], ["O", 0.0138, 0.8198, 0.5529], ["Zr", 0.6992, 0.7226, 0.3313], ["Nb", 0.806, 0.9881, 0.8825], ["O", 0.3246, 0.101, 0.0322], ["O", 0.5297, 0.7314, 0.8936], ["Nb", 0.8094, 0.5314, 0.9552], ["Nb", 0.0767, 0.158, 0.0476], ["O", 0.8622, 0.4451, 0.0768], ["Nb", 0.8912, 0.7057, 0.7628], ["O", 0.6114, 0.0512, 0.5711], ["O", 0.3138, 0.6911, 0.8269], ["Nb", 0.4758, 0.5735, 0.3253], ["O", 0.1524, 0.2269, 0.1816], ["O", 0.7178, 0.8388, 0.19], ["Nb", 0.4337, 0.5839, 0.8555], ["O", 0.3196, 0.4582, 0.8336], ["O", 0.5221, 0.47, 0.2054], ["O", 0.4365, 0.9826, 0.8613], ["O", 0.2414, 0.9323, 0.7764], ["O", 0.9385, 0.8269, 0.1559], ["Nb", 0.8841, 0.4675, 0.2415], ["Nb", 0.8743, 0.3596, 0.4879], ["O", 0.1122, 0.6289, 0.4104], ["O", 0.8645, 0.1273, 0.8145], ["Nb", 0.9726, 0.6708, 0.4838], ["O", 0.9678, 0.2381, 0.9812], ["Nb", 0.2859, 0.3004, 0.125], ["Nb", 0.2135, 0.3406, 0.8029], ["O", 0.2532, 0.9633, 0.1927], ["Nb", 0.1832, 0.5854, 0.2621], ["Nb", 0.5552, 0.3992, 0.057], ["Nb", 0.6063, 0.2026, 0.5481], ["O", 0.7622, 0.5948, 0.7946], ["O", 0.8661, 0.7378, 0.3982], ["O", 0.7744, 0.5771, 0.2597], ["O", 0.4492, 0.2499, 0.5631], ["Nb", 0.7058, 0.905, 0.5955], ["O", 0.2611, 0.4504, 0.1798], ["O", 0.7848, 0.7826, 0.6692], ["Zr", 0.6028, 0.7628, 0.0692], ["O", 0.6844, 0.9833, 0.7699], ["O", 0.1586, 0.8351, 0.9889], ["O", 0.4731, 0.0354, 0.2818], ["O", 0.9069, 0.5118, 0.427], ["Nb", 0.107, 0.2427, 0.5608], ["O", 0.5365, 0.0872, 0.0811], ["O", 0.5854, 0.6164, 0.427], ["O", 0.7575, 0.2432, 0.498], ["O", 0.3838, 0.2469, 0.2423], ["O", 0.5434, 0.5205, 0.7469], ["O", 0.0675, 0.0823, 0.5208], ["O", 0.1314, 0.0647, 0.9235], ["O", 0.0672, 0.3931, 0.8439], ["O", 0.7036, 0.6215, 0.0371], ["O", 0.2451, 0.2285, 0.4563], ["O", 0.665, 0.8458, 0.4543], ["O", 0.5533, 0.6941, 0.2291], ["O", 0.0197, 0.033, 0.1392]]}, "run_times": ["r²SCAN and HSE06 on the channel's crystal in our DFT code (8 atoms): 64 s on 16 vCPUs (AMD EPYC).", "melt and quench of the insulator on the channel with PET-MAD, 10 runs (245 atoms): 671 to 1,405 s each on 16 vCPUs (AMD EPYC, Intel Xeon).", "r²SCAN relaxation of the stack in our DFT code, 10 runs (245 atoms): 485 to 828 s each on 16 vCPUs (AMD EPYC, Intel Xeon).", "melt, quench and vibrations of the glass with PET-MAD, on its energy's gradient, 6 runs (100 atoms): 3,254 to 3,373 s each on 4 vCPUs (AMD EPYC).", "r²SCAN relaxation of the glass in our DFT code, 6 runs (100 atoms): 130 to 1,316 s each on 16 vCPUs (AMD EPYC, Intel Xeon).", "levels of the glass in our DFT code, once with HSE06 and twice with dielectric-dependent PBE0, 6 runs (100 atoms): 239 to 862 s each on 16 vCPUs (AMD EPYC, Intel Xeon)."]}